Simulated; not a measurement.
{"formula": "Bi4Si3O12", "space_group": "I-43d", "property": "the elastic constants, and the bulk, shear and Young's moduli", "method": {"name": "small strains, starting from the crystal as relaxed in rev-vdW-DF2", "program": "VASP 6.6.1", "run_in": "rev-vdW-DF2", "as_run": ["VASP strained the relaxed crystal, in rev-vdW-DF2."], "in_general": "The cell is strained slightly along each independent direction, its atoms are relaxed, and the elastic constants are read from the stresses, in the ground state's own method and magnetic order. The moduli are Hill's means for a dense polycrystal at 0 K. They say how a perfect crystal gives at first, and nothing of when it yields or breaks. Our DFT code, VASP or ABINIT gives the forces and stresses, and our own scripts fit the constants to them. Outside our DFT code they also relax the atoms, and they correct VASP's stress for its cutoff."}, "notes": ["VASP strained the relaxed crystal, in rev-vdW-DF2."], "structure": {"cell": {"a": 10.331}, "sites": [["Bi", "16c", 0.0818, 0.0818, 0.0818], ["Si", "12a", 0.375, 0, 0.25], ["O", "48e", 0.0387, 0.1194, 0.6898]], "relaxed_in": "rev-vdW-DF2", "starting_structure": "a measured one from the Crystallography Open Database"}, "values": {"bulk_modulus_in_GPa": 66, "shear_modulus_in_GPa": 53, "Young's_modulus_in_GPa": 125}, "notes_on_the_results": {"notes": ["Elastic constants in GPa (atoms relaxed under strains of about 1%): C₁₁ = 143, C₁₂ = 27.5, C₄₄ = 49.4.", "A polycrystal, by Hill's mean: bulk modulus 65.8 GPa, shear modulus 52.5 GPa, Young's modulus 125 GPa, Poisson's ratio 0.18."]}, "run_times": {"this_calculation": ["The learned potential PET-OMat, finite-difference Hessian to precondition DFT's relaxation, 3 runs (38 atoms): 6 to 8 s each on 4 vCPUs (AMD EPYC), summing to 22 s.", "VASP, rev-vdW-DF2 relaxation in a fixed cell for the elastic constants, 3 runs (38 atoms, 32 k-points): from 6.5 min (2 steps) to 12 min (3 steps) on 32 vCPUs (AMD EPYC), summing to 27 min.", "Together these used 14 vCPU-hours."]}}